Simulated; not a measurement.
{"formula": "Y2Zr8O19", "space_group": "P-4m2", "property": "Seebeck coefficient against doping and temperature", "of": {"carriers": "electrons"}, "method": {"name": "Boltzmann equation at a constant relaxation time, on r²SCAN's bands with spin–orbit coupling", "program": "The DFT code and BoltzTraP2 26.3.1", "known_error": "In our only tests with gaps over 1 eV in r²SCAN, on three oxides and TiCoSb, whose gaps reach 2.2 eV, it fell short of all 14 measured coefficients, typically by a third. Our checks add no k-points between the lines that a note describes, so a value can occasionally be off by several times what they show, above all where many bands cross near an edge, as in a supercell."}, "notes": ["Each mass is that of one parabolic band with as many electrons and the same conductivity or Seebeck coefficient.", "While one sign of carrier conducts, the coefficient depends on how the relaxation time changes with energy, and not on its length. The second set of values has scattering in proportion to the density of states, which in doped crystals missed measurements by more, nearly always falling short, and sometimes had the wrong sign.", "The highest power factor is sought among the dopings of 10¹⁷ to 10²¹ per cm³ that give the coefficient the carriers' own sign, and leave the Fermi level within 0.5 eV of the gap.", "Doping only moves the Fermi level in the static crystal's bands, which is crude at 10²¹ per cm³. Phonon drag and polarons are left out, and whether the crystal can be so doped or so heated isn't calculated.", "The remaining notes are on the crystal's structure and ground state.", "The gap in r²SCAN is typically 20 to 30% too narrow, by our tests."], "caution": "Some of these results are doubtful; see the notes after them.", "values": {"net_doping_per_cm3": [1e+18, 1e+19, 1e+20, 1e+21], "seebeck_coefficient_microvolt_per_K": {"300 K": [-440, -242, -63, null], "600 K": [-504, -306, -118, null], "900 K": [-548, -350, -162, null]}, "seebeck_coefficient_with_scattering_by_density_of_states_microvolt_per_K": {"300 K": [-437, -239, -56, null], "600 K": [-490, -292, -93, null], "900 K": [-520, -321, -122, null]}, "seebeck_coefficient_by_axis_microvolt_per_K": {"a": {"300 K": [-440, -242, -63, null], "600 K": [-504, -306, -118, null], "900 K": [-548, -350, -162, null]}, "c": {"300 K": [null, null, null, null], "600 K": [null, null, null, null], "900 K": [null, null, null, null]}}, "conductivity_over_relaxation_time_1e18_per_ohm_m_s": {"300 K": [0.034, 0.33, 3.2, null], "600 K": [0.032, 0.32, 3.1, null], "900 K": [0.031, 0.31, 3.0, null]}, "conductivity_over_relaxation_time_by_axis_1e18_per_ohm_m_s": {"a": {"300 K": [0.05, 0.5, 4.8, null], "600 K": [0.048, 0.48, 4.6, null], "900 K": [0.047, 0.46, 4.5, null]}, "c": {"300 K": [null, null, null, null], "600 K": [null, null, null, null], "900 K": [null, null, null, null]}}, "fermi_level_above_the_conduction_band_bottom_eV": {"300 K": [-0.08, -0.02, 0.11, null], "600 K": [-0.2, -0.07, 0.1, null], "900 K": [-0.33, -0.15, 0.07, null]}, "conductivity_mass_in_electron_masses": {"300 K": [0.84, 0.84, 0.89, null], "600 K": [0.87, 0.88, 0.91, null], "900 K": [0.91, 0.91, 0.95, null]}, "seebeck_mass_in_electron_masses": {"300 K": [0.66, 0.64, 0.46, null], "600 K": [0.54, 0.53, 0.48, null], "900 K": [0.51, 0.51, 0.49, null]}, "highest_power_factor_over_relaxation_time_1e10_W_per_m_K2_s": {"300 K": 2.2, "600 K": 4.6, "900 K": 7.9}, "doping_at_that_power_factor_per_cm3": {"300 K": 2e+19, "600 K": 5e+19, "900 K": 1e+20}, "seebeck_coefficient_at_that_power_factor_microvolt_per_K": {"300 K": -167, "600 K": -164, "900 K": -140}, "gap_of_these_bands_eV": 2.71}, "structure": {"cell": {"a": 3.623, "c": 26.03}, "sites": [["Y", "2g", 0, 0.5, 0.4415], ["Zr", "2g", 0, 0.5, 0.0488], ["Zr", "2g", 0, 0.5, 0.2454], ["Zr", "2g", 0, 0.5, 0.6555], ["Zr", "2g", 0, 0.5, 0.8532], ["O", "1a", 0, 0, 0], ["O", "1b", 0.5, 0.5, 0], ["O", "1c", 0.5, 0.5, 0.5], ["O", "2e", 0, 0, 0.1017], ["O", "2e", 0, 0, 0.2028], ["O", "2e", 0, 0, 0.3031], ["O", "2e", 0, 0, 0.4022], ["O", "2f", 0.5, 0.5, 0.0942], ["O", "2f", 0.5, 0.5, 0.1898], ["O", "2f", 0.5, 0.5, 0.287], ["O", "2f", 0.5, 0.5, 0.3855]], "relaxed_in": "r²SCAN", "starting_structure": "a calculated one from the Alexandria database"}, "ground_state": {"method": "r²SCAN", "program": "dft", "energy_above_hull_meV_per_atom": 103, "magnetic_order": "none"}, "notes_on_the_results": {"notes": ["The bands have a gap of 2.71 eV, against a gap of 2.71 eV without spin–orbit coupling.", "The sums count the calculated bands' states within 1.2 eV of the band edges, with BoltzTraP2's limit on the Fermi function's argument (fd._FD_XMAX) set to 60. For the second set, our script finds the mean squared velocity at each energy in bins of 0.005 meV, on up to eight randomly shifted k-meshes.", "BoltzTraP2 interpolated the bands from 387 k-points that symmetry leaves distinct, and misses further points near the edges by about 1 meV. The crystal's lattice planes lie up to 26.0 Å apart, so each k-point near a band edge was put on a line of 16 across the zone, at right angles to those planes. As a check, the sums were repeated with lines of half as many, and with a Fourier series that is smoother from one line to the next, each time with other random shifts. That changes the given tables of Seebeck coefficients and conductivities by 5% or less, with a coefficient's size taken as at least 86 μV/K and at most 500. Any that it changes by over 5%, or doesn't give, is null, as is an axis's coefficient wherever its conductivity is. So is any mass or power factor that rests on one, or itself changes by over 10%, or whose best doping isn't settled.", "A Seebeck coefficient is also null where the Fermi level would lie over 0.5 eV beyond the gap, which wasn't calculated.", "The values without an axis are for grains of all orientations side by side. It can conduct under 5% as well along c as it does at best, so the coefficient there is of little use."]}, "run_times": {"this_property": ["r²SCAN+SOC single point with band energies, 3 runs (29 atoms, 49 k-points): from 59 s (bands at 13 k-points) to 2.6 min (bands at 57 k-points) on 16 vCPUs (Intel Xeon), summing to 4.9 min.", "r²SCAN+SOC single point with band energies, 2 runs (29 atoms, 49 k-points, bands at 167 k-points): 4.1 to 4.9 min each on 16 vCPUs (Intel Xeon).", "BoltzTraP2, band interpolation and Boltzmann transport, 3 runs (29 atoms, 38 bands): from 37 s (215 irreducible k-points) to 2.1 min (387 irreducible k-points) on 4 vCPUs (AMD EPYC), summing to 4.4 min.", "Together these used 4.0 vCPU-hours."]}}